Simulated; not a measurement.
{"formula": "Ni3Cu", "space_group": "Pmmn", "property": "relaxed structure and formation energy", "method": {"name": "r²SCAN", "program": "dft", "known_error": "On magnetic metals in our tests, it missed measured formation enthalpies by 0.08 eV per atom and volumes by 2% on average. Its competing phases and elements may have used any of our builds. Put on one zero, their energies agreed within 0.13 meV per atom in nine of ten, but about one magnetic run in fifty ended in another state."}, "notes": ["A learned potential took the relaxation's first steps, and DFT finished it. No distortion of lower symmetry was looked for, except any that an order of spins or orbitals brings, so the crystal may be unstable against one.", "The hull is built from a list of measured and predicted phases of these elements, in the same method. Most of those were relaxed by a learned potential and then loosely by DFT, which in a few left the potential's cell as it was.", "In our tests the cohesive energies of 22 transition metals missed by 0.4 eV per atom on average, and a compound carries its elements' errors in proportion.", "The states at the Fermi level are averaged over about 0.1 eV.", "A label such as Ni1 counts that element's sites, in the structure's order.", "The formation energy is relative to ferromagnetic fcc Ni and fcc Cu.", "r²SCAN can give a metal moments that are too large, or that the real one lacks, and can choose the wrong order."], "caution": "Some of these results are doubtful; see the notes after them.", "values": {"formation_energy_eV_per_atom": 0.067, "energy_above_hull_meV_per_atom": 67, "cohesive_energy_eV_per_atom": 4.4, "band_gap_eV": 0.0, "states_at_fermi_level_per_eV_per_atom": 0.86, "unenhanced_sommerfeld_coefficient_mJ_per_K2_per_mol_of_atoms": 2.04, "density_g_per_cm3": 9.27, "volume_Å3_per_atom": 10.73, "magnetic_order": "ferromagnetic", "kind_of_order_is_decided_in_this_method": true, "net_moment_μB_per_formula_unit": 1.83, "dimensions_of_bonding": 3, "is_polar": false, "nearest_neighbours_Å": {"Ni–Cu": 2.46, "Ni–Ni": 2.46}, "neighbours": {"Ni1": "8 Ni (2 at 2.46, 2 at 2.47 and 4 at 2.49 Å) and 4 Cu (2 at 2.47 and 2 at 2.49 Å) [anticuboctahedron]", "Ni2": "8 Ni at 2.46 to 2.49 Å and 4 Cu (1 at 2.46, 1 at 2.47 and 2 at 2.48 Å) [anticuboctahedron]", "Cu": "12 Ni at 2.46 to 2.49 Å [anticuboctahedron]"}, "shortest_distances_of_other_pairs_Å": {"Cu–Cu": 3.51}, "lowest_mixture_of_other_formulas": [{"formula": "Ni", "share_of_atoms": 0.75}, {"formula": "Cu", "share_of_atoms": 0.25}], "energy_above_that_mixture_meV_per_atom": 67}, "structure": {"origin_choice": 2, "cell": {"a": 4.079, "b": 4.94, "c": 4.262}, "sites": [["Ni", "2a", 0.25, 0.25, 0.1682], ["Ni", "4e", 0.25, 0.0006, 0.6669], ["Cu", "2b", 0.25, 0.75, 0.1679]], "relaxed_in": "r²SCAN", "before_relaxation": {"source": "a calculated one from the Alexandria database", "space_group": "Pmmn", "origin_choice": 2, "cell": {"a": 4.116, "b": 5.008, "c": 4.317}, "sites": [["Ni", "2a", 0.25, 0.25, 0.1696], ["Ni", "4e", 0.25, 0.0006, 0.6656], ["Cu", "2b", 0.25, 0.75, 0.1664]]}}, "notes_on_the_results": {"notes": ["Another structure of this formula, one from Alexandria in space group R-3m, lies 41 meV per atom below the crystal. That structure has a formation energy of 0.026 eV per atom and 10.7 Å³ per atom, and is listed with 4 atoms in its primitive cell. On its own mesh of k-points, that structure's gap is zero in r²SCAN."]}, "run_times": {"relaxation_and_ground_state": ["The learned potential PET-OMat, first guess at the structure, which DFT may not use (8 atoms): 9 s on 4 vCPUs (AMD EPYC).", "r²SCAN single point, 8 runs (8 atoms): from 9 s (96 k-points, spin-polarised) to 29 s (504 k-points, spin-polarised, light settings) on 4 vCPUs (AMD EPYC), summing to 2.6 min.", "r²SCAN single point, 15 runs (spin-polarised): from 11 s (8 atoms, 504 k-points, light settings) to 90 s (16 atoms, 480 k-points) on 16 vCPUs, summing to 6.5 min.", "r²SCAN relaxation, 4 runs (spin-polarised): from 14 s (8 atoms, 420 k-points, 5 steps) to 44 s (16 atoms, 240 k-points, 6 steps) on 16 vCPUs (AMD EPYC), summing to 1.8 min.", "r²SCAN single point, 3 runs (spin-polarised, light settings): from 56 s to 1.9 min (both of those: 16 atoms, 256 k-points) on 16 vCPUs (AMD EPYC), summing to 4.0 min.", "r²SCAN single point with band energies (8 atoms, 1,008 k-points, bands at 420 k-points, spin-polarised): 28 s on 16 vCPUs (AMD EPYC).", "Together these used 3.6 vCPU-hours."]}}